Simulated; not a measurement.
{"material": "amorphous SiO₂/largely crystalline HfO₂ with an oxide layer of 50% Ag and 50% Ba", "family": "dipole layers between amorphous silica and largely crystalline hafnia", "design": {"dopant": "Ag", "codopant": "Ba", "share": 50}, "added_cations_1e14_per_cm2": {"Ag": 3.63, "Ba": 3.63}, "method": "Learned potentials made this structure. NEP89 quenched the two films, and PET-MAD relaxed them, and then, with every mass set to 25 u, melted the middle of the stack at 5000 K, held it at 3200 K for 4.5 ps, cooled it to 1400 K in 9 ps and then to 100 K, and relaxed it. r²SCAN at 500 eV (PAW, Γ point, dipole correction) then relaxed it for up to 12 steps, towards 0.12 eV/Å. Atoms tagged 0 stayed where the potentials put them, and those tagged 2 moved as one body. The undoped stacks' and crystalline oxides' values were calculated beforehand in the DFT code, with the same PAW files. A threshold shift is the vacuum step of a blank, which is the same stack with a layer of HfO₂, less this stack's.", "check_against_measurements": "This method missed its check: for six elements, differences between mean shifts were 0.32 V off, where 0.25 was allowed and predicting no change gives 0.44. That supports a large change's direction, and not its size. The other quantities are unchecked. No measured shift was compared for Ag. No measured shift was compared for Ba.", "limits": "There is no silicon channel, gate metal or fixed charge, and the layer was put at the interface by hand. The potentials have no explicit long-range electrostatics. PET-MAD's energies favour large dipoles more than r²SCAN's do, so it probably exaggerates differences between layers. The slab's free faces can set its gap. The melt's height is fixed by an assumed volume for each oxide, which the added thickness mostly repeats.", "note": "This is one small glass. Its step scatters from glass to glass by 0.6 to 1.2 V, depending on the layer, so only the mean of many is a prediction. A state's shares are as the DFT code divides it among the atoms, and another division would give other shares.", "zero_of_the_shifts": "The blank only adds HfO₂ to HfO₂, which should shift nothing, yet its vacuum step lies 0.26 ± 0.05 V from that of the stack with no layer, for an unknown cause. So the zero of these shifts is unsure by about that much, and those from the blank were mostly more negative than the measured ones.", "threshold_shift_of_all_cells_V": {"mean": -1.157, "standard_error": 0.089, "cells": 121, "mean_from_the_stack_with_no_layer": -0.899}, "r2SCAN": {"vacuum_step_hafnia_less_silica_eV": 0.253, "slab_gap_eV": 2.633, "highest_filled_state_shares": {"O": 0.38, "Si": 0.0, "Hf": 0.03, "Ba": 0.01, "Ag": 0.58}, "lowest_empty_state_shares": {"O": 0.42, "Si": 0.05, "Hf": 0.02, "Ba": 0.06, "Ag": 0.45}, "threshold_shift_V": -2.159, "largest_force_left_eV_per_angstrom": 0.097, "dopants": {"Ag": {"effective_coordination_number": 3.19, "oxygen_bond_angstrom": 2.294, "share_of_its_oxygens_on_Si": 0.25, "share_of_its_oxygens_on_Hf": 0.75}, "Ba": {"effective_coordination_number": 4.91, "oxygen_bond_angstrom": 2.681, "share_of_its_oxygens_on_Si": 0.4, "share_of_its_oxygens_on_Hf": 0.7}}, "Si_O_Si_bridges": 45, "oxygens_on_one_Si": 6, "O_O_bonds": 0}, "structure_from_the_learned_potentials": {"cell_angstrom": [10.5, 10.5, 29.0], "elements": "O O O O O Si O Si O O O O Si O Si O Si O Si O O O O Si O Si Si Si O Si O O O Si O Si Si O Si Si O O Si O O Si O Si O O O O O O O Si Si O O O O Si O O O O O O Si O O Si O Hf O O O O Hf Hf O O Hf O O Hf O O Hf O Hf O O O O O Hf O Hf O O O O O O O Hf O O O Hf Hf Hf O O Hf O Hf Hf O O O Hf Hf Hf O O O O O O Hf Hf Hf O O Hf O O O O O O Hf Ba Ag O O O Ba Ag O O Ag Ag Ba O Ba", "tags": "00010111010101100110000000010110111000000010110111001100010111111011110112222121121122112121222212112222122121122112121222111122211211121111121211111111111111", "positions_angstrom": [[1.98, 3.914, 7.81], [7.871, 2.614, 7.927], [5.545, 5.747, 6.431], [5.546, 8.33, 10.37], [4.013, 0.08, 5.851], [1.964, 1.512, 11.875], [3.438, 4.029, 10.365], [2.039, 4.43, 11.04], [9.98, 6.447, 5.05], [8.559, 3.944, 10.346], [4.756, 4.007, 8.199], [6.12, 0.701, 11.219], [0.583, 4.335, 8.539], [7.357, 9.824, 9.325], [4.012, 7.795, 10.432], [0.914, 9.46, 8.789], [7.845, 2.907, 6.312], [1.525, 3.045, 11.632], [2.214, 10.232, 9.33], [8.814, 4.104, 5.791], [8.344, 1.584, 5.477], [6.611, 7.559, 8.108], [1.002, 4.284, 5.396], [5.262, 9.753, 6.467], [1.362, 9.98, 6.275], [8.335, 0.04, 5.999], [10.143, 5.045, 5.89], [10.274, 2.161, 13.801], [5.351, 8.254, 5.844], [5.938, 4.505, 12.057], [4.986, 5.485, 12.93], [2.798, 0.661, 8.103], [9.754, 5.748, 12.059], [7.608, 0.157, 10.706], [0.91, 1.138, 13.061], [9.176, 7.733, 5.688], [5.084, 4.227, 6.63], [10.095, 8.07, 6.985], [2.203, 3.553, 6.221], [0.196, 9.522, 7.34], [6.27, 3.27, 6.062], [4.989, 9.603, 8.054], [5.175, 1.424, 12.344], [9.394, 0.018, 7.254], [8.557, 1.385, 10.223], [4.521, 4.88, 9.542], [2.123, 1.965, 5.916], [3.549, 6.261, 13.007], [8.202, 9.679, 11.842], [5.843, 4.896, 10.477], [6.756, 10.362, 6.338], [8.835, 9.25, 5.07], [3.937, 6.433, 9.509], [2.316, 5.455, 12.262], [10.26, 2.956, 8.712], [2.582, 0.539, 6.504], [6.294, 7.138, 6.561], [3.104, 9.007, 9.911], [7.734, 7.048, 5.88], [7.429, 4.779, 12.565], [9.518, 3.168, 12.738], [8.88, 4.412, 11.893], [5.534, 2.984, 12.336], [3.168, 6.562, 14.493], [1.72, 0.658, 10.54], [10.331, 5.324, 7.492], [3.546, 1.292, 12.191], [0.996, 5.018, 9.949], [8.765, 2.702, 9.3], [5.4, 0.616, 16.732], [3.7, 4.014, 5.813], [6.144, 8.856, 8.952], [6.737, 10.428, 19.145], [1.808, 7.383, 22.423], [5.306, 0.7, 23.95], [0.058, 1.013, 22.124], [5.305, 3.507, 23.888], [0.267, 7.361, 18.216], [8.809, 2.133, 22.418], [4.159, 0.758, 15.328], [9.295, 1.234, 14.634], [1.806, 0.7, 23.946], [3.572, 3.837, 19.827], [8.979, 2.051, 20.271], [5.309, 8.76, 23.896], [5.309, 7.384, 22.427], [1.883, 4.895, 16.632], [3.829, 0.004, 19.202], [3.559, 10.049, 23.522], [1.823, 7.755, 20.329], [0.06, 10.051, 23.52], [3.545, 2.657, 15.155], [3.557, 1.014, 22.13], [8.808, 5.948, 23.948], [5.303, 5.946, 23.95], [7.062, 8.792, 21.945], [2.201, 1.086, 18.681], [0.058, 6.266, 22.128], [1.973, 2.952, 16.259], [3.479, 2.628, 18.1], [1.806, 5.947, 23.944], [3.557, 6.267, 22.128], [1.804, 3.507, 23.883], [7.057, 6.268, 22.135], [4.735, 5.157, 19.144], [3.551, 3.537, 21.933], [0.055, 4.796, 23.512], [3.217, 7.971, 17.789], [0.057, 8.787, 21.942], [0.423, 8.363, 15.774], [10.471, 3.159, 19.874], [3.554, 4.797, 23.514], [5.306, 2.132, 22.421], [9.537, 4.68, 19.066], [9.478, 5.789, 16.554], [7.059, 10.05, 23.526], [5.053, 2.392, 20.295], [1.806, 2.132, 22.414], [7.176, 8.553, 19.537], [1.811, 8.758, 23.892], [8.806, 3.508, 23.887], [0.053, 3.538, 21.93], [8.922, 7.743, 16.885], [0.551, 5.468, 18.049], [0.016, 8.603, 19.74], [8.82, 7.638, 20.351], [7.056, 3.541, 21.935], [7.058, 1.018, 22.136], [8.809, 8.759, 23.9], [9.033, 9.243, 18.367], [8.097, 8.386, 15.243], [7.056, 4.798, 23.519], [5.583, 1.418, 18.602], [3.557, 8.586, 19.695], [5.327, 7.831, 20.166], [8.812, 0.701, 23.947], [2.055, 9.098, 16.572], [1.809, 2.132, 20.327], [1.707, 4.669, 19.507], [7.162, 7.408, 17.877], [2.259, 0.73, 16.565], [3.566, 8.79, 21.94], [0.634, 2.423, 17.946], [8.809, 7.386, 22.428], [8.716, 1.056, 17.184], [9.765, 9.57, 14.096], [3.438, 9.389, 15.184], [0.622, 3.144, 14.803], [5.469, 0.669, 13.741], [6.335, 8.708, 13.528], [7.937, 4.405, 17.213], [3.764, 7.567, 12.018], [6.844, 2.744, 17.882], [9.099, 7.736, 11.765], [6.876, 4.483, 19.841], [4.697, 6.033, 16.842], [1.22, 9.848, 18.59], [0.53, 5.956, 14.391]]}, "structure_after_r2SCAN": {"cell_angstrom": [10.5, 10.5, 29.0], "elements": "O O O O O Si O Si O O O O Si O Si O Si O Si O O O O Si O Si Si Si O Si O O O Si O Si Si O Si Si O O Si O O Si O Si O O O O O O O Si Si O O O O Si O O O O O O Si O O Si O Hf O O O O Hf Hf O O Hf O O Hf O O Hf O Hf O O O O O Hf O Hf O O O O O O O Hf O O O Hf Hf Hf O O Hf O Hf Hf O O O Hf Hf Hf O O O O O O Hf Hf Hf O O Hf O O O O O O Hf Ba Ag O O O Ba Ag O O Ag Ag Ba O Ba", "tags": "00010111010101100110000000010110111000000010110111001100010111111011110112222121121122112121222212112222122121122112121222111122211211121111121211111111111111", "positions_angstrom": [[1.98, 3.914, 7.81], [7.871, 2.614, 7.927], [5.545, 5.747, 6.431], [5.527, 8.316, 10.358], [4.013, 0.08, 5.851], [1.895, 1.542, 11.853], [3.412, 4.081, 10.36], [1.999, 4.452, 11.024], [9.98, 6.447, 5.05], [8.51, 3.979, 10.294], [4.756, 4.007, 8.199], [6.046, 0.709, 11.161], [0.583, 4.335, 8.539], [7.34, 9.837, 9.305], [3.984, 7.792, 10.38], [0.914, 9.46, 8.789], [7.845, 2.907, 6.312], [1.455, 3.056, 11.535], [2.197, 10.251, 9.338], [8.814, 4.104, 5.791], [8.344, 1.584, 5.477], [6.611, 7.559, 8.108], [1.002, 4.284, 5.396], [5.262, 9.753, 6.467], [1.362, 9.98, 6.275], [8.335, 0.04, 5.999], [10.143, 5.045, 5.89], [10.195, 2.218, 13.768], [5.351, 8.254, 5.844], [5.896, 4.527, 12.03], [4.93, 5.482, 12.908], [2.798, 0.661, 8.103], [9.7, 5.765, 12.009], [7.55, 0.181, 10.691], [0.862, 1.206, 13.056], [9.176, 7.733, 5.688], [5.084, 4.227, 6.63], [10.095, 8.07, 6.985], [2.203, 3.553, 6.221], [0.196, 9.522, 7.34], [6.27, 3.27, 6.062], [4.989, 9.603, 8.054], [5.114, 1.449, 12.291], [9.394, 0.018, 7.254], [8.517, 1.399, 10.219], [4.496, 4.909, 9.522], [2.123, 1.965, 5.916], [3.498, 6.257, 12.98], [8.108, 9.686, 11.824], [5.811, 4.963, 10.459], [6.756, 10.362, 6.338], [8.835, 9.25, 5.07], [3.911, 6.46, 9.417], [2.252, 5.444, 12.273], [10.26, 2.956, 8.712], [2.582, 0.539, 6.504], [6.294, 7.138, 6.561], [3.106, 9.04, 9.902], [7.734, 7.048, 5.88], [7.386, 4.787, 12.54], [9.448, 3.152, 12.636], [8.828, 4.426, 11.851], [5.496, 3.0, 12.251], [3.149, 6.652, 14.446], [1.65, 0.653, 10.536], [10.331, 5.324, 7.492], [3.486, 1.338, 12.13], [0.983, 5.067, 9.921], [8.756, 2.712, 9.301], [5.077, 0.681, 16.658], [3.7, 4.014, 5.813], [6.139, 8.854, 8.953], [6.554, 10.61, 19.019], [1.613, 7.582, 22.305], [5.11, 0.899, 23.833], [-0.138, 1.212, 22.007], [5.109, 3.706, 23.771], [0.064, 7.51, 18.118], [8.613, 2.332, 22.3], [3.927, 0.865, 15.193], [9.203, 1.294, 14.589], [1.61, 0.899, 23.828], [3.393, 4.011, 19.716], [8.807, 2.218, 20.126], [5.114, 8.959, 23.779], [5.114, 7.583, 22.31], [1.728, 5.086, 16.513], [3.606, 0.205, 19.131], [3.363, 10.248, 23.404], [1.627, 7.962, 20.207], [-0.136, 10.25, 23.403], [3.372, 2.777, 14.989], [3.362, 1.213, 22.013], [8.613, 6.146, 23.83], [5.108, 6.145, 23.833], [6.866, 8.991, 21.828], [1.99, 1.272, 18.571], [-0.138, 6.465, 22.011], [1.873, 3.137, 16.174], [3.281, 2.805, 17.971], [1.611, 6.146, 23.826], [3.362, 6.466, 22.01], [1.609, 3.706, 23.766], [6.862, 6.467, 22.018], [4.575, 5.314, 19.047], [3.356, 3.736, 21.816], [-0.14, 4.995, 23.395], [3.018, 8.21, 17.682], [-0.138, 8.986, 21.825], [0.206, 8.516, 15.678], [10.289, 3.354, 19.769], [3.358, 4.996, 23.397], [5.111, 2.331, 22.304], [9.348, 4.857, 18.944], [9.309, 5.914, 16.431], [6.864, 10.249, 23.409], [4.869, 2.573, 20.161], [1.611, 2.331, 22.297], [6.987, 8.734, 19.428], [1.616, 8.957, 23.774], [8.611, 3.707, 23.769], [-0.143, 3.737, 21.812], [8.71, 7.844, 16.787], [0.376, 5.624, 17.932], [-0.18, 8.777, 19.625], [8.625, 7.824, 20.234], [6.86, 3.74, 21.818], [6.862, 1.217, 22.019], [8.614, 8.958, 23.782], [8.808, 9.376, 18.237], [7.868, 8.34, 15.106], [6.86, 4.996, 23.402], [5.373, 1.578, 18.472], [3.364, 8.794, 19.608], [5.128, 8.022, 20.031], [8.617, 0.9, 23.83], [1.827, 9.291, 16.469], [1.621, 2.316, 20.212], [1.526, 4.856, 19.398], [6.946, 7.552, 17.776], [2.072, 0.902, 16.452], [3.371, 8.989, 21.823], [0.467, 2.632, 17.826], [8.614, 7.585, 22.31], [8.606, 1.242, 17.198], [9.513, 9.626, 13.984], [3.144, 9.524, 15.014], [0.486, 3.268, 14.73], [5.374, 0.711, 13.696], [6.124, 8.723, 13.446], [7.754, 4.508, 17.018], [3.705, 7.53, 11.946], [6.629, 2.865, 17.687], [9.006, 7.741, 11.733], [6.762, 4.658, 19.679], [4.613, 6.339, 16.808], [0.956, 10.068, 18.461], [0.435, 6.111, 14.342]]}, "run_times": ["melt and quench of 2 cells with the learned potential PET-MAD, 64 runs (158 atoms): 1,926 to 5,491 s each on 4 vCPUs (AMD EPYC, Intel Xeon).", "r²SCAN relaxation, 122 runs (158 atoms): 113 to 1,238 s each on 16 vCPUs (AMD EPYC, Intel Xeon).", "HSE06 single point, 3 runs (158 atoms): 436 to 869 s each on 16 vCPUs (AMD EPYC, Intel Xeon)."]}